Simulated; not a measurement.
{"formula": "C6H8MnN8O4", "space_group": "Pnnm", "property": "effective masses", "method": {"name": "r²SCAN+rVV10 without spin–orbit coupling or phonons, as the bare bands' conductivity masses, averaged over each edge's carriers at 300 K", "program": "The DFT code and BoltzTraP2 26.3.1", "known_error": "We have no test on magnets or on bands as narrow as its electrons' and holes', whose masses depend strongly on the functional, and whose real carriers often hop as small polarons."}, "notes": ["A carrier's mass is the harmonic mean over directions.", "The distance to the next band is the least at one k-point, among the states within 0.1 eV of the edge.", "The moments are held in their order, which a real crystal may have lost at 300 K. Another order, even of nearly the same energy, can halve or double a heavy mass.", "Values are capped at 50 mₑ. A heavier mass is only rough, and the interpolation's noise can make it far too light.", "The remaining notes are on the crystal's structure and ground state.", "Without a U, the gap in r²SCAN+rVV10 of a compound with moments on an open d shell can be several times too narrow.", "r²SCAN+rVV10 can choose the wrong magnetic order, or give one to a crystal that really has none."], "caution": "Some of these results are doubtful; see the notes after them.", "values": {"electron_mass_mₑ": 28, "electron_masses_by_direction_mₑ": {"along a": 10, "along c": "over 50", "along b": "over 50"}, "electron_density_of_states_mass_mₑ": 15, "effective_density_of_conduction_states_at_300_K_per_cm3": 1.5e+21, "distance_to_the_next_conduction_band_of_its_spin_eV": 0.0, "hole_mass_mₑ": "over 50", "hole_masses_by_direction_mₑ": {"along a": "over 50", "along c": "over 50", "along b": "over 50"}, "hole_density_of_states_mass_mₑ": 20, "effective_density_of_valence_states_at_300_K_per_cm3": 2.3e+21, "distance_to_the_next_valence_band_of_its_spin_eV": 0.0}, "structure": {"cell": {"a": 5.598, "b": 14.326, "c": 7.051}, "sites": [["Mn", "2a", 0, 0, 0], ["C", "4f", 0, 0.5, 0.3899], ["C", "4g", 0.1597, 0.2944, 0], ["C", "4g", 0.1608, 0.7902, 0], ["O", "8h", 0.1976, 0.4898, 0.3086], ["N", "4g", 0.0239, 0.1534, 0], ["N", "4g", 0.0839, 0.7012, 0], ["N", "4g", 0.2287, 0.2069, 0], ["N", "4g", 0.2398, 0.6248, 0], ["H", "4g", 0.2758, 0.3546, 0], ["H", "4g", 0.3484, 0.8082, 0], ["H", "8h", 0.2058, 0.5847, 0.1165]], "relaxed_in": "r²SCAN+rVV10", "starting_structure": "a measured one from the Crystallography Open Database"}, "ground_state": {"method": "r²SCAN+rVV10", "program": "dft", "energy_above_hull_meV_per_atom": 259, "magnetic_order": "antiferromagnetic"}, "notes_on_the_results": {"notes": ["Electrons: 10.2 mₑ along a, 150 along c and 900 along b, with a harmonic mean of 28.4. Their density-of-states mass, with all bands and valleys, is 15.3 mₑ. At the edge's own wavevector, the next band of its spin lies 0.01 eV higher. Among the states within 0.1 eV of the edge, that vertical distance falls to zero.", "Holes: 140 mₑ along a, 170 along c and 840 along b, with a harmonic mean of 210. Their density-of-states mass, with all bands and valleys, is 20.2 mₑ. Two bands of one spin meet at the edge.", "The gap of these bands, 1.70 eV, is well under HSE06's, 3.50, so their edges may be other states than the real ones, or have other shapes.", "The magnetic cell is twice as large as the crystal's primitive cell. That folds the bands, so the next band can be the same one, brought from another wavevector."]}, "run_times": {"this_property": ["r²SCAN+rVV10 single point with band energies, 5 runs (108 atoms, 32 k-points, spin-polarised): from 40 s (bands at 1 k-point) to 17 min (bands at 320 k-points) on 16 vCPUs (AMD EPYC), summing to 40 min.", "BoltzTraP2, band interpolation and Boltzmann transport (108 atoms, 16 bands, 58 irreducible k-points): 2 s on 4 vCPUs (Intel Xeon).", "Together these used 11 vCPU-hours."]}}